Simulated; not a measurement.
{"formula": "SrAgGe2O6", "space_group": "C2/c", "property": "relaxed structure and formation energy", "method": {"name": "r²SCAN", "program": "dft", "known_error": "On oxides and halides in our tests, it missed measured formation enthalpies by 0.07 eV per atom and volumes by 1% on average. Its competing phases and elements may have used any of our builds. Put on one zero, their energies agreed within 0.13 meV per atom in nine of ten, but about one magnetic run in fifty ended in another state."}, "notes": ["A learned potential took the relaxation's first steps, and DFT finished it. No distortion of lower symmetry was looked for, except any that an order of spins or orbitals brings, so the crystal may be unstable against one.", "The hull is built from a list of measured and predicted phases of these elements, in the same method. Most of those were relaxed by a learned potential and then loosely by DFT, which in a few left the potential's cell as it was.", "In our tests the cohesive energies of 22 transition metals missed by 0.4 eV per atom on average, and a compound carries its elements' errors in proportion.", "A label such as O1 counts that element's sites, in the structure's order.", "Our list of phases has no other structure of this formula, so none was compared.", "Its gap is called direct or indirect in the zone of the magnetic cell, which is twice as large as the crystal's primitive cell and folds its bands.", "r²SCAN can choose the wrong magnetic order, or give one to a crystal that really has none."], "caution": "Some of these results are doubtful; see the notes after them.", "structure": {"cell": {"a": 11.08, "b": 10.183, "c": 5.785, "beta": 110.58}, "sites": [["Ag", "4e", 0, 0.2261, 0.25], ["Sr", "4e", 0, 0.6108, 0.25], ["Ge", "8f", 0.2085, 0.0815, 0.6715], ["O", "8f", 0.1245, 0.2293, 0.6195], ["O", "8f", 0.1256, 0.4113, 0.1928], ["O", "8f", 0.1499, 0.0164, 0.3655]], "relaxed_in": "r²SCAN", "before_relaxation": {"source": "a calculated one from the Alexandria database", "space_group": "C2/c", "cell": {"a": 11.285, "b": 10.296, "c": 5.871, "beta": 110.95}, "sites": [["Ag", "4e", 0, 0.2254, 0.25], ["Sr", "4e", 0, 0.6126, 0.25], ["Ge", "8f", 0.2093, 0.081, 0.6727], ["O", "8f", 0.1243, 0.2281, 0.6218], ["O", "8f", 0.1255, 0.4131, 0.1901], ["O", "8f", 0.1503, 0.0174, 0.365]]}}, "values": {"formation_energy_eV_per_atom": -1.746, "energy_above_hull_meV_per_atom": 94, "cohesive_energy_eV_per_atom": 4.69, "band_gap_eV": 0.71, "gap_is_direct": false, "least_direct_gap_eV": 0.78, "density_g_per_cm3": 4.75, "volume_Å3_per_atom": 15.28, "magnetic_order": "antiferromagnetic", "kind_of_order_is_decided_in_this_method": true, "net_moment_μB_per_formula_unit": 0.0, "dimensions_of_bonding": 3, "is_polar": false, "nearest_neighbours_Å": {"Ge–O": 1.73, "Ag–O": 2.1, "Sr–O": 2.42}, "neighbours": {"Ag": "6 O (2 at 2.10, 2 at 2.43 and 2 at 2.64 Å, the nearest two 178° apart)", "Sr": "6 O (2 at 2.42, 2 at 2.46 and 2 at 2.55 Å) [SrO₆ octahedron, angles 74 to 102°]", "Ge": "4 O (1 at 1.73, 1 at 1.74 and 2 at 1.79 Å) [GeO₄ tetrahedron, angles 99 to 117°]", "O1": "1 Ge at 1.74 Å, 1 Ag at 2.10 Å (Ge–O–Ag 106°) and 1 Sr at 2.42 Å", "O2": "1 Ge at 1.73 Å, 1 Ag at 2.43 Å and 2 Sr at 2.46 and 2.55 Å", "O3": "2 Ge at 1.79 Å (138° apart) and 1 Ag at 2.64 Å"}, "shortest_distances_of_other_pairs_Å": {"Ag–Ge": 3.08, "Ge–Ge": 3.34, "Ag–Sr": 3.34, "Sr–Ge": 3.67, "Sr–Sr": 3.67}, "lowest_mixture_of_other_formulas": [{"formula": "SrGe4O9", "space_group": "P321", "share_of_atoms": 0.467, "formation_energy_eV_per_atom": -2.076, "structure_is_from": "the Materials Project"}, {"formula": "SrGeO3", "space_group": "P-1", "share_of_atoms": 0.333, "formation_energy_eV_per_atom": -2.521, "structure_is_from": "the Materials Project"}, {"formula": "AgO", "space_group": "P2_1/c", "share_of_atoms": 0.2, "formation_energy_eV_per_atom": -0.156, "structure_is_from": "the Materials Project"}], "energy_above_that_mixture_meV_per_atom": 94}, "notes_on_the_results": {"notes": ["Through its 6 O, Ag shares edges with 3 Sr and 2 Ge, and corners with 4 Ge. Through its 6 O, Sr shares edges with 3 Ag and 2 Sr, and corners with 6 Ge. Through its 4 O, Ge shares an edge with 1 Ag, and corners with 2 Ag, 3 Sr and 2 Ge (Ge–O–Ge 138°).", "The formation energy is relative to fcc Ag, fcc Sr (ferromagnetic in r²SCAN, unlike the real metal; the moments lower that metal by about 8 meV per Sr atom), diamond Ge and O₂ molecules.", "Without a U, the gap in r²SCAN of a compound with moments on an open d shell can be several times too narrow."]}, "run_times": {"relaxation_and_ground_state": ["The learned potential PET-MAD, first guess at the structure, which DFT may not use (20 atoms): 14 s on 4 vCPUs (AMD EPYC).", "r²SCAN single point, 4 runs (20 atoms): from 9 s (40 k-points, light settings) to 25 s (40 k-points, spin-polarised, light settings) on 4 vCPUs (AMD EPYC), summing to 66 s.", "r²SCAN single point, 14 runs (spin-polarised): from 7 s (20 atoms, 48 k-points, light settings) to 46 s (40 atoms, 72 k-points) on 16 vCPUs (AMD EPYC), summing to 3.8 min.", "r²SCAN relaxation (20 atoms, 75 k-points, spin-polarised, 6 steps): 22 s on 16 vCPUs (AMD EPYC).", "r²SCAN single point with band energies, 3 runs (40 atoms, 72 k-points, spin-polarised): from 37 s (bands at 22 k-points) to 71 s (bands at 91 k-points) on 16 vCPUs (AMD EPYC), summing to 2.4 min.", "Together these used 1.8 vCPU-hours."]}}